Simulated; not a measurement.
{"formula": "SrZn2Al5", "space_group": "Immm", "property": "relaxed structure and formation energy", "method": {"name": "r²SCAN", "program": "dft", "known_error": "On alloys and other crystals with few anions or none in our tests, it missed measured formation enthalpies by 0.05 eV per atom and volumes by 1.5% on average. Its competing phases and elements may have used any of our builds. Put on one zero, their energies agreed within 0.13 meV per atom in nine of ten, but about one magnetic run in fifty ended in another state."}, "notes": ["A learned potential took the relaxation's first steps, and DFT finished it. No distortion of lower symmetry was looked for, except any that an order of spins or orbitals brings, so the crystal may be unstable against one.", "The hull is built from a list of measured and predicted phases of these elements, in the same method. Most of those were relaxed by a learned potential and then loosely by DFT, which in a few left the potential's cell as it was.", "The states at the Fermi level are averaged over about 0.1 eV.", "A label such as Al1 counts that element's sites, in the structure's order.", "The formation energy is relative to fcc Sr (ferromagnetic in r²SCAN, unlike the real metal; the moments lower that metal by about 8 meV per Sr atom), hcp Zn and fcc Al.", "Our list of phases has no other structure of this formula, so none was compared."], "structure": {"cell": {"a": 4.171, "b": 7.317, "c": 10.003}, "sites": [["Sr", "2a", 0, 0, 0], ["Zn", "4j", 0.5, 0, 0.247], ["Al", "2d", 0.5, 0, 0.5], ["Al", "8l", 0, 0.1833, 0.3578]], "relaxed_in": "r²SCAN", "before_relaxation": {"source": "a calculated one from the Alexandria database", "space_group": "Immm", "cell": {"a": 4.241, "b": 7.332, "c": 10.1}, "sites": [["Sr", "2a", 0, 0, 0], ["Zn", "4j", 0.5, 0, 0.2465], ["Al", "2d", 0.5, 0, 0.5], ["Al", "8l", 0, 0.1828, 0.3601]]}}, "values": {"formation_energy_eV_per_atom": -0.171, "energy_above_hull_meV_per_atom": 41, "cohesive_energy_eV_per_atom": 3.01, "band_gap_eV": 0.0, "states_at_fermi_level_per_eV_per_atom": 0.24, "unenhanced_sommerfeld_coefficient_mJ_per_K2_per_mol_of_atoms": 0.56, "density_g_per_cm3": 3.84, "volume_Å3_per_atom": 19.08, "magnetic_order": "none", "dimensions_of_bonding": 3, "is_polar": false, "nearest_neighbours_Å": {"Zn–Al": 2.53, "Sr–Zn": 3.23}, "neighbours": {"Sr": "4 Zn at 3.23 Å and 10 Al (8 at 3.43 and 2 at 3.66 Å)", "Zn": "7 Al (1 at 2.53, 2 at 2.54 and 4 at 2.72 Å) and 2 Sr at 3.23 Å", "Al1": "2 Zn at 2.53 Å (180° apart), 8 Al at 2.86 Å and 2 Sr at 3.66 Å", "Al2": "3 Zn (1 at 2.54 and 2 at 2.72 Å), 6 Al at 2.68 to 3.15 Å and 2 Sr at 3.43 Å"}, "lowest_mixture_of_other_formulas": [{"formula": "SrZnAl3", "space_group": "I4mm", "share_of_atoms": 0.572, "formation_energy_eV_per_atom": -0.316, "structure_is_by_analogy": true}, {"formula": "Al", "share_of_atoms": 0.282}, {"formula": "Sr4Zn51", "space_group": "R-3", "share_of_atoms": 0.146, "formation_energy_eV_per_atom": -0.219, "structure_is_from": "the Materials Project"}], "energy_above_that_mixture_meV_per_atom": 41}, "notes_on_the_results": {"notes": ["No moments survive from a start with parallel spins."]}, "run_times": {"relaxation_and_ground_state": ["The learned potential PET-MAD, first guess at the structure, which DFT may not use (8 atoms): 10 s on 4 vCPUs (Intel Xeon).", "r²SCAN single point, 4 runs (8 atoms): from 8 s (288 k-points, light settings) to 12 s (576 k-points) on 4 vCPUs (AMD EPYC), summing to 41 s.", "r²SCAN relaxation, 2 runs (8 atoms): 7 s (576 k-points, 4 steps) and 8 s (288 k-points, 5 steps) on 16 vCPUs (AMD EPYC).", "r²SCAN single point with band energies (8 atoms, 288 k-points, bands at 244 k-points): 8 s on 16 vCPUs (AMD EPYC).", "Together these used 9.5 vCPU-minutes."]}}